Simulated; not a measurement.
{"formula": "C8H8O3S", "space_group": "P2_1/c", "property": "electric field gradients and quadrupole couplings", "method": {"name": "r²SCAN+rVV10", "program": "dft", "known_error": "In our tests on 74 crystals, 83 quadrupole couplings of various elements lay typically 10% from the measured ones, and within 25% four times in five, though small ones can be far off."}, "notes": ["The gradients are for atoms at rest. Vzz is the tensor's principal value of largest size. A coupling is the size of eQVzz/h, for the isotope's tabulated quadrupole moment Q (Stone, IAEA, INDC(NDS)-0833, 2021). A site's number counts its element's sites in the structure's order.", "Our tests had no ²H. Where water or a CH₃, NH₃ or NH₄ group turns, a measured coupling is an average, and can be far smaller.", "The remaining notes are on the crystal's structure and ground state.", "In a crystal of molecules, the gap in r²SCAN+rVV10 was typically 35 to 45% narrower than by G₀W₀ in our tests."], "values": {"sites": {"C1": {"Vzz_1e21_V_per_m2": 3.09, "asymmetry": 0.22}, "C2": {"Vzz_1e21_V_per_m2": 2.77, "asymmetry": 0.26}, "C3": {"Vzz_1e21_V_per_m2": 3.62, "asymmetry": 0.0}, "C4": {"Vzz_1e21_V_per_m2": -2.35, "asymmetry": 0.43}, "C5": {"Vzz_1e21_V_per_m2": 3.58, "asymmetry": 0.16}, "C6": {"Vzz_1e21_V_per_m2": 5.25, "asymmetry": 0.18}, "C7": {"Vzz_1e21_V_per_m2": 3.31, "asymmetry": 0.23}, "C8": {"Vzz_1e21_V_per_m2": 2.2, "asymmetry": 0.02}, "H1": {"Vzz_1e21_V_per_m2": 2.4, "asymmetry": 0.05, "isotope": "2H", "quadrupole_coupling_size_MHz": 0.166, "highest_NQR_line_MHz": 0.127}, "H2": {"Vzz_1e21_V_per_m2": 2.85, "asymmetry": 0.08, "isotope": "2H", "quadrupole_coupling_size_MHz": 0.197, "highest_NQR_line_MHz": 0.152}, "H3": {"Vzz_1e21_V_per_m2": 2.88, "asymmetry": 0.05, "isotope": "2H", "quadrupole_coupling_size_MHz": 0.199, "highest_NQR_line_MHz": 0.152}, "H4": {"Vzz_1e21_V_per_m2": 2.67, "asymmetry": 0.03, "isotope": "2H", "quadrupole_coupling_size_MHz": 0.185, "highest_NQR_line_MHz": 0.14}, "H5": {"Vzz_1e21_V_per_m2": 2.76, "asymmetry": 0.04, "isotope": "2H", "quadrupole_coupling_size_MHz": 0.191, "highest_NQR_line_MHz": 0.145}, "H6": {"Vzz_1e21_V_per_m2": 2.88, "asymmetry": 0.03, "isotope": "2H", "quadrupole_coupling_size_MHz": 0.199, "highest_NQR_line_MHz": 0.151}, "H7": {"Vzz_1e21_V_per_m2": 2.66, "asymmetry": 0.02, "isotope": "2H", "quadrupole_coupling_size_MHz": 0.184, "highest_NQR_line_MHz": 0.139}, "H8": {"Vzz_1e21_V_per_m2": 2.74, "asymmetry": 0.05, "isotope": "2H", "quadrupole_coupling_size_MHz": 0.19, "highest_NQR_line_MHz": 0.144}, "O1": {"Vzz_1e21_V_per_m2": 12.3, "asymmetry": 0.17, "Vzz_axis": "towards a neighbouring S", "isotope": "17O", "quadrupole_coupling_size_MHz": 7.6, "highest_NQR_line_MHz": 2.27}, "O2": {"Vzz_1e21_V_per_m2": -18.1, "asymmetry": 0.35, "Vzz_axis": "at 89° to its shortest bond (to C)", "isotope": "17O", "quadrupole_coupling_size_MHz": 11.2, "highest_NQR_line_MHz": 3.28}, "O3": {"Vzz_1e21_V_per_m2": 12.1, "asymmetry": 0.12, "Vzz_axis": "towards a neighbouring S", "isotope": "17O", "quadrupole_coupling_size_MHz": 7.5, "highest_NQR_line_MHz": 2.24}, "S": {"Vzz_1e21_V_per_m2": -1.92, "asymmetry": 0.17, "isotope": "33S", "quadrupole_coupling_size_MHz": 3.23, "highest_NQR_line_MHz": 1.62}}}, "structure": {"cell": {"a": 6.041, "b": 7.674, "c": 16.482, "beta": 89.13}, "sites": [["C", "4e", 0.0862, 0.2265, 0.3971], ["C", "4e", 0.0978, 0.1918, 0.0379], ["C", "4e", 0.1144, 0.7416, 0.9491], ["C", "4e", 0.1253, 0.659, 0.0886], ["C", "4e", 0.1979, 0.1981, 0.9608], ["C", "4e", 0.2134, 0.1131, 0.1067], ["C", "4e", 0.2279, 0.6664, 0.0127], ["C", "4e", 0.3553, 0.7375, 0.2299], ["H", "4e", 0.1154, 0.1063, 0.164], ["H", "4e", 0.1608, 0.2188, 0.337], ["H", "4e", 0.1915, 0.7475, 0.8894], ["H", "4e", 0.2097, 0.6912, 0.7514], ["H", "4e", 0.3606, 0.1411, 0.9521], ["H", "4e", 0.3921, 0.6138, 0.003], ["H", "4e", 0.4444, 0.6809, 0.2806], ["H", "4e", 0.4617, 0.6774, 0.6935], ["O", "4e", 0.1141, 0.0423, 0.7173], ["O", "4e", 0.4023, 0.0584, 0.1031], ["O", "4e", 0.4637, 0.0244, 0.6359], ["S", "4e", 0.2699, 0.5612, 0.1697]], "relaxed_in": "r²SCAN+rVV10", "starting_structure": "a measured one from the Crystallography Open Database"}, "ground_state": {"method": "r²SCAN+rVV10", "program": "dft", "energy_above_hull_meV_per_atom": 238, "magnetic_order": "none"}, "notes_on_the_results": {"notes": ["By Löwdin's projections, O1's p orbital along the axis of Vzz holds 1.45 electrons, and the two across it 1.77 each on average; O2's p orbital along the axis of Vzz holds 1.85 electrons, and the two across it 1.43 each on average; O3's p orbital along the axis of Vzz holds 1.45 electrons, and the two across it 1.76 each on average. These counts move charge from anions to cations, so they compare only between sites with like neighbours, and to about 0.03 electron. In our tests such counts followed large changes of a gradient, but not always those of about 10%.", "The remaining notes are on the crystal's structure and ground state.", "Its volume ends 7% smaller than in the measured structure from which it began. The calculation leaves out thermal and zero-point expansion."]}, "run_times": {"this_property": ["r²SCAN+rVV10 single point with electric field gradients (80 atoms, 60 k-points): 50 s on 16 vCPUs (Intel Xeon).", "r²SCAN+rVV10 single point (80 atoms, 60 k-points): 61 s on 16 vCPUs (Intel Xeon).", "Together these used 30 vCPU-minutes."]}}